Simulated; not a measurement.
{"material": "amorphous Ge₁₇Ag₁₀Se₄₅S₂₈", "nominal_atomic_percent": {"Ag": 10.0, "Ge": 17.0, "S": 28.0, "Se": 45.0}, "how_its_cells_were_made": "The learned potential PET-MAD-S 1.6 cooled 6 melts of about 100 atoms (starting temperature 1100 to 1300 K) at 12 to 15 K/ps, under 1 GPa and with its pressure corrected to DFT's, to 45% of their starting temperature, and then to 300 K in a few ps. VASP, in r²SCAN+rVV10 without spin, then relaxed each glass's atoms and volume at 0 K. The melts were cooled under a load, which was chosen to bring six trial glasses near their measured densities. So fast a quench leaves more disorder than a real glass has, and the composition may really crystallise or unmix.", "cell": "Number 3 of 6. One cell's values scatter about the glass's.", "atoms_in_the_cell": {"Ag": 10, "Ge": 17, "S": 28, "Se": 45}, "structure": {"method": "A learned potential's quench, last relaxed in r²SCAN+rVV10 by our DFT code.", "cubic_cell_side_angstrom": 13.969, "positions_angstrom": {"Ag": [[11.8, 0.05, 2.53], [13.13, 8.37, 5.19], [10.13, 11.8, 1.54], [0.31, 10.38, 3.31], [2.44, 1.89, 9.21], [4.99, 3.67, 12.47], [9.95, 1.42, 4.76], [13.69, 0.5, 9.87], [1.43, 8.91, 1.0], [0.61, 5.91, 9.44]], "Ge": [[6.26, 9.37, 7.59], [4.26, 11.06, 2.16], [4.48, 9.74, 12.37], [1.28, 12.8, 0.66], [13.84, 3.61, 7.0], [9.22, 7.49, 6.75], [0.52, 11.2, 12.17], [5.91, 2.62, 8.96], [13.0, 3.54, 4.05], [7.55, 11.73, 11.26], [5.31, 4.15, 2.42], [6.09, 1.34, 6.22], [7.52, 8.63, 13.12], [7.64, 6.66, 3.34], [9.97, 8.2, 1.26], [9.88, 13.62, 12.81], [5.98, 11.81, 4.96]], "S": [[7.94, 13.88, 11.71], [1.2, 0.25, 7.82], [11.4, 2.78, 12.65], [11.15, 9.75, 2.14], [0.64, 0.94, 0.97], [4.58, 2.74, 7.15], [6.87, 4.65, 9.23], [8.94, 5.1, 2.51], [2.61, 1.6, 0.82], [5.72, 5.8, 3.91], [11.5, 0.92, 11.83], [4.63, 10.21, 4.19], [13.07, 12.49, 4.03], [5.14, 7.89, 6.35], [0.19, 4.48, 2.35], [12.67, 5.06, 5.72], [10.0, 3.86, 11.53], [1.69, 4.26, 8.04], [1.22, 1.75, 11.53], [2.63, 8.59, 11.29], [0.98, 8.98, 12.42], [7.08, 5.0, 7.2], [7.32, 11.07, 6.59], [5.68, 12.79, 1.81], [2.27, 12.11, 2.57], [9.64, 0.11, 0.97], [5.89, 7.75, 12.02], [7.22, 10.84, 13.32]], "Se": [[12.47, 3.02, 8.88], [9.75, 7.89, 12.84], [11.23, 2.62, 2.88], [0.44, 10.76, 8.35], [5.73, 12.14, 9.79], [7.4, 0.94, 8.17], [4.72, 10.07, 9.27], [10.09, 13.16, 6.12], [10.6, 11.36, 12.45], [13.73, 7.86, 2.68], [11.69, 6.65, 8.69], [7.27, 2.68, 13.44], [8.34, 8.43, 4.75], [4.82, 5.42, 0.37], [7.47, 2.3, 4.64], [13.24, 11.83, 10.3], [0.25, 1.97, 5.35], [2.2, 5.39, 11.82], [1.51, 9.5, 6.13], [1.34, 6.1, 3.27], [7.03, 2.51, 1.92], [8.59, 4.62, 13.01], [9.56, 10.8, 10.41], [2.51, 12.47, 12.63], [8.03, 8.22, 8.68], [13.3, 11.53, 0.25], [11.39, 8.49, 7.1], [10.44, 2.11, 8.08], [0.45, 3.73, 11.8], [4.57, 1.92, 10.72], [2.2, 12.32, 8.04], [7.55, 8.53, 1.66], [10.83, 13.79, 8.34], [3.86, 7.19, 8.01], [10.82, 6.26, 2.36], [3.46, 1.29, 2.82], [7.4, 12.31, 3.11], [4.04, 9.09, 0.9], [9.22, 5.08, 6.65], [11.35, 11.53, 5.03], [4.57, 13.56, 5.65], [2.46, 5.8, 0.16], [3.47, 3.44, 3.73], [12.92, 7.55, 10.41], [1.69, 7.35, 6.97]]}}, "density": {"method": "The volume that VASP's r²SCAN+rVV10 gave after the learned potential's quench.", "known_error": "It was about 4% under the measured density in 32 chalcogenide glasses and films.", "g_per_cm3": 4.12}, "thermal_conductivity": {"method": "Calculated by the harmonic theory of Allen and Feldman, in r²SCAN+rVV10 without spin, by our plane-wave PAW DFT code. That relaxed the cell's atoms again at its volume, to 0.003 eV/Å, and found its force constants by perturbation theory, at 420 eV and Γ. They were interpolated to 4×4×4 wavevectors. The long-ranged forces of the Born charges are left out in this cell, where the filled and empty levels at that k-point, which may be a defect's, lie within 0.5 eV, and the levels there are smeared by 0.05 eV. A mode's diffusivity sums its couplings to the others by the heat flux, and we gave that sum's delta function a Gaussian's standard deviation of 0.44 meV, which is four spacings of the lower half of the modes. The modes have Bose–Einstein statistics, and the structure is frozen at every temperature. Anharmonicity, the long free paths of sound waves, any electrons' heat and a film's interfaces are left out.", "known_error": "It usually reads low, and it failed its check on changes. For about 35 chalcogenide glasses and films at room temperature, it gave a median of about 0.75 of the measured value, and 0.6 to 1.15 for eight in ten. Most bulk selenides read about 0.7, as did Ge₂Sb₂Te₅, the best-measured film, while one laboratory's films and two Te-rich glasses mostly read high. It followed the changes among bulk Ge–Ga–Se glasses, but among like tellurides it did worse than assuming none. Other temperatures are unchecked, and many such glasses soften or crystallise below 600 K.", "at_300_k_w_per_m_k": 0.147, "along_x_y_and_z_at_300_k_w_per_m_k": [0.134, 0.156, 0.149], "by_temperature_w_per_m_k": {"100 K": 0.134, "150 K": 0.141, "200 K": 0.144, "250 K": 0.146, "300 K": 0.147, "400 K": 0.148, "500 K": 0.148, "600 K": 0.148}}, "run_times": ["r²SCAN+rVV10 relaxation, perturbation theory and Allen–Feldman sums in our DFT code (100 atoms): 2,825 s on 16 vCPUs (AMD EPYC)."]}